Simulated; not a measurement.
{"formula": "CuRh2S4", "space_group": "Fd-3m", "property": "sound speeds, the Debye temperature, and rough estimates of the thermal conductivity", "method": {"name": "Christoffel's equation for sound, starting from the crystal as relaxed in BLYP", "program": "dft", "run_in": "BLYP", "by_quantity": ["Debye temperature, longitudinal speed of sound, transverse speed of sound: BLYP, from the elastic constants"], "in_general": "The elastic constants, from strained cells in the ground state's own method, give the speeds and the Debye temperature. Cahill's model gives the conductivity of a glass, and Slack's formula a rough one for the crystal, with no scattering calculated and the anharmonicity guessed from Poisson's ratio. In our test on 51 measured crystals, with r²SCAN's elastic constants, Slack's was typically off by a factor of 2.6, either way. The ground state's own program gives the stresses. Our own scripts fit the elastic constants to them, and apply the published formulas."}, "structure": {"origin_choice": 2, "cell": {"a": 10.077}, "sites": [["Cu", "8a", 0.125, 0.125, 0.125], ["Rh", "16d", 0.5, 0.5, 0.5], ["S", "32e", 0.26, 0.26, 0.26]], "relaxed_in": "BLYP", "starting_structure": "a measured one from the Crystallography Open Database"}, "values": {"longitudinal_sound_speed_of_a_polycrystal_in_km/s": 5.13, "shear_sound_speed_of_a_polycrystal_in_km/s": 2.57, "Debye_mean_of_the_sound_speeds_in_km/s": 2.88, "highest_sound_speed_in_any_direction_in_km/s": 5.24, "lowest_sound_speed_in_any_direction_in_km/s": 2.47, "acoustic_impedance_of_a_polycrystal_in_MRayl": 26.5, "Debye_temperature_from_the_elastic_constants_in_K": 326, "least_lattice_thermal_conductivity_at_300_K_by_Cahill's_model_in_W/(m_K)": 0.75, "lattice_thermal_conductivity_at_300_K_by_Slack's_formula_in_W/(m_K)": null}, "notes_on_the_results": {"notes": ["Sound, from the elastic constants by the DFT code's BLYP: in a polycrystal 5.13 km/s lengthwise and 2.57 in shear, from a bulk modulus of 90.3 GPa, a shear modulus of 34.2 GPa and a density of 5.16 g/cm³. Its acoustic impedance is 26.5 MRayl.", "The three waves' speeds in km/s are 5.24, 2.47 and 2.47 along a. Over all directions they range from 2.47 to 5.24.", "Debye temperature: 326 K, from a mean speed of 2.88 km/s, which is over the single crystal's directions and weights the slowest waves most.", "Cahill's model gives 0.75 W/(m K) at 300 K for the conductivity that its lattice would have as a glass, which is roughly the least that it could have.", "In BLYP it is a metal, whose electrons carry and scatter heat, so Slack's estimate is left out."]}, "run_times": {"this_calculation": ["BLYP relaxation in a fixed cell for the elastic constants, 2 runs (14 atoms, 10×10×10 k-mesh, 5 steps): 58 s to 2.3 min each on 16 vCPUs."]}}